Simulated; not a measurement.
{"formula": "Cs3RbZn2Ge2", "space_group": "Pm", "property": "orbital make-up of the electronic states", "method": {"name": "r²SCAN, with Löwdin's projections of the states", "program": "our DFT code", "known_error": "In our tests on 61 crystals, our DFT code and VASP agreed within 0.05 eV on a centre and 1 point on a share nine times in ten, but another choice of orbitals often changes a share by 10 to 60% of itself, and typically moves a centre by 0.1 eV, or by 0.3 for an early metal's d and 0.7 for a metal's p."}, "notes": ["Our DFT code projects the states on free atoms' orbitals, made orthogonal by Löwdin's method, and our own script averages over energy, so counts and shares are approximate.", "A shell's centre is the mean energy of the middle 80% of its filled states, over all its element's atoms, and its marks are the means around their 10% and 90% points. Its count includes its share of the bonds, so a formally empty shell has one too.", "In our tests against measurement (in arXiv:1505.05245 and arXiv:2007.11150), r²SCAN put the d states of Zn and Cd 1.6 to 3.2 eV too high.", "Energies are from the valence-band top, and states are counted down to −17 eV. A shell may have gaps between its marks, so its centre is a mean and needn't be a level. Weight in a distant band can pull a mark far out, and the centre too.", "The shares of the highest filled and the lowest empty state are means over any states that are degenerate with them. Those within 0.3 eV can differ, since a flatter band nearby can outweigh that state.", "The empty d shell of Cs isn't projected on, so the other atoms' shares take in part of that weight.", "These states are calculated without spin–orbit coupling, which would split Cs 5p and Rb 4p."], "caution": "Some of these results are doubtful; see the notes after them.", "structure": {"cell": {"a": 6.683, "b": 6.602, "c": 7.341, "beta": 111.3}, "sites": [["Cs", "1a", 0, 0, 0], ["Cs", "1a", 0.3478, 0, 0.6804], ["Cs", "1b", 0.0904, 0.5, 0.3453], ["Rb", "1b", 0.7515, 0.5, 0.6661], ["Zn", "2c", 0.5458, 0.249, 0.1774], ["Ge", "1a", 0.7452, 0, 0.4086], ["Ge", "1b", 0.36, 0.5, 0.9398]], "relaxed_in": "r²SCAN", "starting_structure": "a calculated one from the Open Quantum Materials Database"}, "values": {"filled_shells": {"Cs 5p": {"electrons_per_atom": 6.0, "centre_eV": -10.38, "lower_mark_eV": -10.8, "upper_mark_eV": -9.9}, "Rb 4p": {"electrons_per_atom": 6.0, "centre_eV": -12.94, "lower_mark_eV": -13.0, "upper_mark_eV": -12.9}, "Zn 3d": {"electrons_per_atom": 10.0, "centre_eV": -7.1, "lower_mark_eV": -7.4, "upper_mark_eV": -6.8}, "Ge 4s": {"electrons_per_atom": 1.7, "centre_eV": -7.55, "lower_mark_eV": -8.9, "upper_mark_eV": -3.7}, "Ge 4p": {"electrons_per_atom": 4.1, "centre_eV": -1.26, "lower_mark_eV": -3.6, "upper_mark_eV": -0.3}}, "shares_within_0.3_eV_of_the_valence_band_top_percent": {"Ge 4p": 78, "Zn 3d": 1, "the rest": 21}, "shares_within_0.3_eV_of_the_conduction_band_bottom_percent": {"Ge 4p": 14, "Ge 4s": 1, "the rest": 85}, "shares_of_the_highest_filled_state_percent": {"Ge 4p": 82, "Zn 3d": 1, "the rest": 17}, "shares_of_the_lowest_empty_state_percent": {"Ge 4p": 14, "Ge 4s": 1, "the rest": 85}}, "ground_state": {"method": "r²SCAN", "program": "our DFT code", "energy_above_hull_meV_per_atom": 1, "magnetic_order": "none"}, "notes_on_the_results": {"notes": ["The highest energy at which Cs 5p holds most of the states is −9.85 eV, and the next band begins 0.80 eV above that. The highest energy at which Rb 4p holds most of the states is −12.90 eV, and the next band begins 1.95 eV above that.", "The rest of the states lies in shells that aren't named, such as most elements' outer s, or in no orbital, as between the atoms. At the conduction-band bottom it is so large that the named shells are a poor description. Most metals' empty p shells aren't projected on, so their neighbours' counts and shares take in part of that weight.", "The remaining notes are on the crystal's structure and ground state.", "The crystal's relaxation moved far from the starting structure.", "At its size, the gap in r²SCAN is typically 20 to 40% too narrow, by our tests, and can be under half the real one."]}, "run_times": {"this_property": ["Our DFT code, r²SCAN single point with density of states (8 atoms, 5×5×5 k-mesh, 648-point k-mesh for the density of states): 75 s on 16 vCPUs (Intel Xeon)."]}}